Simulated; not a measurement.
{"material": "amorphous Ta₆₅Ir₂₁Si₁₄", "nominal_atomic_percent": {"Ir": 21.0, "Si": 14.0, "Ta": 65.0}, "how_its_cells_were_made": "The learned potential PET-MAD-S 1.6 cooled 6 melts of about 100 atoms (starting temperature 3300 to 3600 K) at 36 to 40 K/ps, with its pressure corrected to DFT's, to 45% of their starting temperature, and then to 300 K in a few ps. VASP, in r²SCAN at one k-point, without spin, then relaxed each glass's atoms and volume at 0 K. So fast a quench leaves more disorder than a real glass has, and the composition may really crystallise or unmix.", "cell": "Number 2 of 6. One cell's values scatter about the glass's.", "atoms_in_the_cell": {"Ir": 21, "Si": 14, "Ta": 65}, "structure": {"method": "A learned potential's quench, relaxed in r²SCAN by VASP.", "cubic_cell_side_angstrom": 11.904, "positions_angstrom": {"Ir": [[2.41, 2.11, 11.09], [2.13, 3.24, 8.72], [11.34, 2.43, 1.28], [5.19, 4.73, 4.78], [6.91, 1.28, 11.27], [8.77, 9.41, 0.92], [8.87, 1.01, 9.06], [10.39, 0.93, 6.59], [10.2, 4.99, 0.75], [5.99, 0.09, 4.67], [2.93, 8.83, 3.99], [8.12, 6.71, 11.48], [2.72, 1.41, 6.39], [7.31, 8.28, 4.12], [2.49, 10.35, 1.76], [0.79, 10.71, 3.87], [8.75, 0.85, 4.16], [4.4, 0.39, 0.84], [5.83, 6.36, 9.7], [10.91, 7.65, 8.13], [9.86, 3.35, 5.06]], "Si": [[0.19, 6.76, 10.32], [1.76, 3.46, 1.0], [6.45, 4.19, 2.72], [4.27, 2.71, 7.68], [6.25, 7.12, 6.04], [10.94, 11.82, 8.72], [9.6, 8.13, 10.12], [0.73, 0.21, 5.81], [9.35, 10.7, 5.53], [3.85, 7.63, 10.41], [7.42, 4.57, 9.62], [2.05, 2.17, 4.24], [6.84, 11.08, 0.5], [0.73, 5.36, 5.5]], "Ta": [[6.83, 1.52, 2.2], [5.51, 5.79, 0.55], [1.64, 8.5, 11.59], [3.56, 5.57, 8.45], [11.06, 2.71, 8.67], [9.11, 3.49, 2.64], [0.86, 5.9, 1.15], [3.43, 4.63, 2.46], [4.55, 9.9, 11.55], [0.27, 3.94, 10.79], [5.06, 9.39, 5.25], [4.66, 2.98, 0.81], [1.54, 0.48, 8.62], [4.79, 11.81, 7.12], [5.28, 6.86, 3.39], [3.5, 7.59, 1.39], [11.82, 9.77, 9.97], [0.75, 5.31, 8.08], [6.38, 8.43, 1.2], [0.49, 7.93, 5.48], [7.67, 0.46, 6.69], [11.26, 1.04, 3.62], [9.34, 8.05, 5.75], [10.36, 5.47, 6.61], [8.61, 3.56, 7.49], [6.5, 11.19, 9.28], [4.9, 3.69, 10.11], [7.01, 8.81, 10.27], [9.22, 11.02, 10.85], [4.61, 2.24, 3.67], [2.84, 5.25, 11.22], [11.59, 10.04, 6.94], [4.99, 10.3, 2.56], [9.96, 5.29, 9.73], [9.41, 2.62, 11.14], [2.46, 10.0, 6.52], [1.8, 7.88, 8.48], [3.21, 10.18, 9.21], [10.25, 9.34, 3.32], [3.41, 6.98, 6.08], [7.11, 9.65, 6.79], [8.07, 6.81, 8.08], [0.77, 8.41, 2.48], [8.15, 6.35, 2.21], [9.27, 0.45, 1.4], [0.32, 2.89, 6.15], [7.44, 4.0, 0.28], [2.97, 4.08, 5.77], [4.36, 0.81, 10.02], [6.54, 2.11, 8.57], [9.14, 9.92, 8.31], [10.65, 7.71, 0.67], [0.42, 3.85, 3.35], [3.27, 11.65, 4.35], [2.03, 1.1, 1.97], [2.07, 6.36, 3.71], [11.56, 0.89, 11.03], [7.71, 10.57, 3.09], [7.05, 2.75, 5.12], [2.03, 11.41, 11.33], [11.63, 10.72, 1.13], [5.93, 4.77, 7.3], [10.82, 6.33, 3.52], [8.06, 5.45, 4.95], [4.95, 8.31, 7.99]]}}, "density": {"method": "The volume that VASP's r²SCAN gave after the learned potential's quench.", "known_error": "Against 31 measured amorphous metals it was 3% high on average, and its root-mean-square error in a change was 9%.", "g_per_cm3": 15.9}, "resistivity": {"method": "Calculated by the Kubo–Greenwood formula, in r²SCAN without spin, by our plane-wave PAW DFT code, at 500 eV on a shifted 3×3×3 mesh. The formula's delta function is broadened to a half-width of 0.1 eV at 1/e of its height. The conductivity is averaged over the axes. The structure is VASP's relaxed one, with no thermal motion, so the temperature enters only by the Fermi function. Spin–orbit coupling, localisation beyond the cell, and a real sample's impurities, voids and surfaces are left out.", "known_error": "It narrowly missed our bar on 93 measured amorphous metals with under 40% of Mn, Fe and Co. It was about 10% low on average, and the root-mean-square error of the logarithm was 26% (32% among films), against 53% for one constant. By a split made afterwards, the 71 that are based on transition metals give 21% against 28%, with 83% of clearly different pairs in the right order, where our bar is 85%. All ten that measure over 300 µΩ cm came out at 0.4 to 0.7 of that. Only one of the 93 held nitrogen, and none was a boride or phosphide of an early transition metal.", "at_300_k_microohm_cm": 184.0, "at_other_broadenings_microohm_cm": {"0.05 eV": 193.0, "0.2 eV": 180.0, "0.4 eV": 168.0}, "notes_on_the_results": {"cautions": ["Among the checked alloys that were calculated at 100 to 200 µΩ cm, one constant did as well as this method (22%), so a small difference from another such alloy may not be real."]}}, "density_of_states": {"method": "Our sums over the same levels, in r²SCAN without spin, by our plane-wave PAW DFT code, each broadened by exp(−x²/s²) with s = 0.15 eV, and counting both spins.", "known_error": "It wasn't checked against measurements. A measured Sommerfeld coefficient is larger than the bare one, by the electrons' coupling to vibrations and spins.", "at_the_fermi_level_per_ev_and_atom": 0.63}, "run_times": ["r²SCAN ground state and Kubo–Greenwood sums in our DFT code (100 atoms): 330 s on 16 vCPUs (AMD EPYC)."]}